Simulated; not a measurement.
{"material": "amorphous In₀.₇Ti₀.₃O₁N₀.₄₃ on 4H-SiC", "family": "amorphous insulators on GaN and silicon carbide", "design": {"channel": "4H-SiC", "host": "In", "guest": "Ti", "share": 0.3, "nitrogen": 0.3}, "what": "one periodic stack of amorphous In₀.₇Ti₀.₃O₁N₀.₄₃ and 4H-SiC(0001), with two interfaces", "formula": "In33Ti14C120H24N23O55Si120", "method": "Quenched from the melt with the learned potential PET-MAD, and partly relaxed in r²SCAN with the channel's inner planes held. The barriers use this stack's line-up, HSE06 edges for the channel, and dielectric-dependent PBE0 edges for the vibrating glass. The channel is two mirrored halves, whose backs are capped with hydrogen and face each other across a gap.", "check_against_measurements": {"summary": "Barriers for holes were compared with 18 photoemission values from three groups, mostly of simple oxides on GaN. A change of insulator within one group's values was 0.63 eV off, against 1.03 eV for predicting no change, but among the metal oxides alone it was hardly better than predicting no change. Barriers for electrons failed the same check (1.6 eV off, no better than no change), and oxynitrides, the interface's own dipole and the other properties are unchecked.", "properties": {"barrier for holes": {"bar": "missed, with an error in a change of 0.63 eV, where 0.5 was allowed and predicting no change gives 1.03", "least_change_taken_as_resolved": "0.65 eV"}}, "failed": {"barrier for electrons": "an error in a change of 1.63 eV, against a bar of 0.50 and 1.60 for predicting no change"}}, "caveats": ["By our own rule, a cell is partly crystallised if its cations' strongest Bragg peak is over half a perfect crystal's. Glassy ones have 0.15 to 0.4 of it, and some lie between.", "The hybrid's gaps of these glasses can miss those of real films by about 2 eV either way. Silica's is 9.9 eV against a measured 8.9 (Afanas'ev and Stesmans, 2000), and MgO's barriers on GaN are 2.3 eV for holes and 0.1 for electrons, against a measured 1.2 and 2.8 (Supardan and colleagues, 2019)."], "caution": "Some of these results are doubtful; see the notes after them.", "quench_ps": 13.8, "partly_crystallised": false, "strongest_bragg_peak_of_the_cations": 0.301, "barriers_ev": {"electrons": -2.107, "holes": 1.416}, "r2scan_gap_at_one_k_point_ev": 0.167, "largest_force_left_ev_angstrom": 0.579, "structure_from_learned_potential": {"lattice_angstrom": [[9.228, 5.328, 0.0], [-9.228, 5.328, 0.0], [0.0, 0.0, 46.705]], "sites_fractional": [["Si", 0.9985, 0.5019, 0.589], ["Si", 0.1703, 0.8386, 0.5886], ["Si", 0.002, 0.9991, 0.5888], ["Si", 0.1668, 0.3387, 0.5873], ["Si", 0.3356, 0.6761, 0.5886], ["Si", 0.3339, 0.1693, 0.5831], ["Si", 0.5002, 0.5075, 0.5862], ["Si", 0.6709, 0.837, 0.5879], ["Si", 0.5005, 0.0035, 0.5861], ["Si", 0.6655, 0.3365, 0.5882], ["Si", 0.8325, 0.6674, 0.5867], ["Si", 0.8355, 0.1694, 0.5875], ["C", 0.1671, 0.6705, 0.5743], ["C", 0.3332, 0.0017, 0.5719], ["C", 0.1649, 0.1688, 0.5731], ["C", 0.3332, 0.5059, 0.5736], ["C", 0.504, 0.8368, 0.5733], ["C", 0.5011, 0.3391, 0.5728], ["C", 0.6677, 0.6703, 0.5727], ["C", 0.8368, 0.0026, 0.5741], ["C", 0.6691, 0.1711, 0.5736], ["C", 0.8323, 0.5009, 0.5735], ["C", 0.0018, 0.8345, 0.5739], ["C", 0.9999, 0.3358, 0.5733], ["Si", 0.1666, 0.6674, 0.5339], ["Si", 0.3328, 0.9992, 0.5325], ["Si", 0.1652, 0.1667, 0.533], ["Si", 0.3329, 0.5013, 0.5334], ["Si", 0.5007, 0.8335, 0.5334], ["Si", 0.501, 0.3349, 0.5327], ["Si", 0.6667, 0.6674, 0.5329], ["Si", 0.834, 0.0003, 0.5336], ["Si", 0.6676, 0.1678, 0.5334], ["Si", 0.8333, 0.4998, 0.5335], ["Si", 0.0006, 0.8335, 0.5336], ["Si", 0.9998, 0.3339, 0.5334], ["C", 0.1667, 0.5, 0.5195], ["C", 0.3333, 0.8333, 0.5195], ["C", 0.1667, 1.0, 0.5195], ["C", 0.3333, 0.3333, 0.5195], ["C", 0.5, 0.6667, 0.5195], ["C", 0.5, 0.1667, 0.5195], ["C", 0.6667, 0.5, 0.5195], ["C", 0.8333, 0.8333, 0.5195], ["C", 0.6667, 1.0, 0.5195], ["C", 0.8333, 0.3333, 0.5195], ["C", 0.0, 0.6667, 0.5195], ["C", 0.0, 0.1667, 0.5195], ["Si", 0.1667, 0.5, 0.4789], ["Si", 0.3333, 0.8333, 0.4789], ["Si", 0.1667, 1.0, 0.4789], ["Si", 0.3333, 0.3333, 0.4789], ["Si", 0.5, 0.6667, 0.4789], ["Si", 0.5, 0.1667, 0.4789], ["Si", 0.6667, 0.5, 0.4789], ["Si", 0.8333, 0.8333, 0.4789], ["Si", 0.6667, 1.0, 0.4789], ["Si", 0.8333, 0.3333, 0.4789], ["Si", 0.0, 0.6667, 0.4789], ["Si", 0.0, 0.1667, 0.4789], ["C", 0.1667, 0.6667, 0.4654], ["C", 0.3333, 0.0, 0.4654], ["C", 0.1667, 0.1667, 0.4654], ["C", 0.3333, 0.5, 0.4654], ["C", 0.5, 0.8333, 0.4654], ["C", 0.5, 0.3333, 0.4654], ["C", 0.6667, 0.6667, 0.4654], ["C", 0.8333, 0.0, 0.4654], ["C", 0.6667, 0.1667, 0.4654], ["C", 0.8333, 0.5, 0.4654], ["C", 0.0, 0.8333, 0.4654], ["C", 0.0, 0.3333, 0.4654], ["Si", 0.1667, 0.6667, 0.425], ["Si", 0.3333, 0.0, 0.425], ["Si", 0.1667, 0.1667, 0.425], ["Si", 0.3333, 0.5, 0.425], ["Si", 0.5, 0.8333, 0.425], ["Si", 0.5, 0.3333, 0.425], ["Si", 0.6667, 0.6667, 0.425], ["Si", 0.8333, 0.0, 0.425], ["Si", 0.6667, 0.1667, 0.425], ["Si", 0.8333, 0.5, 0.425], ["Si", 0.0, 0.8333, 0.425], ["Si", 0.0, 0.3333, 0.425], ["C", 1.0, 0.5, 0.4117], ["C", 0.1667, 0.8333, 0.4117], ["C", 0.0, 0.0, 0.4117], ["C", 0.1667, 0.3333, 0.4117], ["C", 0.3333, 0.6667, 0.4117], ["C", 0.3333, 0.1667, 0.4117], ["C", 0.5, 0.5, 0.4117], ["C", 0.6667, 0.8333, 0.4117], ["C", 0.5, 1.0, 0.4117], ["C", 0.6667, 0.3333, 0.4117], ["C", 0.8333, 0.6667, 0.4117], ["C", 0.8333, 0.1667, 0.4117], ["Si", 1.0, 0.5, 0.3711], ["Si", 0.1667, 0.8333, 0.3711], ["Si", 0.0, 0.0, 0.3711], ["Si", 0.1667, 0.3333, 0.3711], ["Si", 0.3333, 0.6667, 0.3711], ["Si", 0.3333, 0.1667, 0.3711], ["Si", 0.5, 0.5, 0.3711], ["Si", 0.6667, 0.8333, 0.3711], ["Si", 0.5, 1.0, 0.3711], ["Si", 0.6667, 0.3333, 0.3711], ["Si", 0.8333, 0.6667, 0.3711], ["Si", 0.8333, 0.1667, 0.3711], ["C", 0.1667, 0.6667, 0.3576], ["C", 0.3333, 0.0, 0.3576], ["C", 0.1667, 0.1667, 0.3576], ["C", 0.3333, 0.5, 0.3576], ["C", 0.5, 0.8333, 0.3576], ["C", 0.5, 0.3333, 0.3576], ["C", 0.6667, 0.6667, 0.3576], ["C", 0.8333, 0.0, 0.3576], ["C", 0.6667, 0.1667, 0.3576], ["C", 0.8333, 0.5, 0.3576], ["C", 0.0, 0.8333, 0.3576], ["C", 0.0, 0.3333, 0.3576], ["H", 0.1667, 0.6667, 0.3347], ["H", 0.3333, 0.0, 0.3347], ["H", 0.1667, 0.1667, 0.3347], ["H", 0.3333, 0.5, 0.3347], ["H", 0.5, 0.8333, 0.3347], ["H", 0.5, 0.3333, 0.3347], ["H", 0.6667, 0.6667, 0.3347], ["H", 0.8333, 0.0, 0.3347], ["H", 0.6667, 0.1667, 0.3347], ["H", 0.8333, 0.5, 0.3347], ["H", 0.0, 0.8333, 0.3347], ["H", 0.0, 0.3333, 0.3347], ["Si", 0.9959, 0.4963, 0.9986], ["Si", 0.1662, 0.8383, 0.9973], ["Si", 0.0004, 0.0088, 0.9968], ["Si", 0.1676, 0.3369, 0.0011], ["Si", 0.3382, 0.6702, 0.9982], ["Si", 0.3355, 0.1712, 0.9991], ["Si", 0.5032, 0.5039, 0.9998], ["Si", 0.6721, 0.8402, 0.0012], ["Si", 0.4996, 0.0031, 0.001], ["Si", 0.6669, 0.3352, 0.0011], ["Si", 0.8343, 0.6689, 0.9982], ["Si", 0.8273, 0.1647, 0.0014], ["C", 0.1661, 0.6668, 0.0112], ["C", 0.3317, 0.0019, 0.0134], ["C", 0.1672, 0.1691, 0.0132], ["C", 0.3363, 0.5046, 0.0134], ["C", 0.5011, 0.8354, 0.0137], ["C", 0.5013, 0.3371, 0.0138], ["C", 0.6695, 0.6701, 0.0134], ["C", 0.8366, 0.0039, 0.0144], ["C", 0.6639, 0.1685, 0.015], ["C", 0.8353, 0.5034, 0.0134], ["C", 0.9997, 0.8383, 0.0113], ["C", 0.9978, 0.3338, 0.0137], ["Si", 0.1665, 0.6666, 0.0526], ["Si", 0.3325, 0.0001, 0.0534], ["Si", 0.1663, 0.1663, 0.0533], ["Si", 0.3342, 0.5013, 0.0536], ["Si", 0.4997, 0.8332, 0.0538], ["Si", 0.4999, 0.3338, 0.0538], ["Si", 0.6675, 0.6671, 0.0536], ["Si", 0.8347, 0.0006, 0.054], ["Si", 0.6659, 0.1668, 0.0544], ["Si", 0.8342, 0.5011, 0.0536], ["Si", 0.0, 0.8346, 0.0525], ["Si", 0.9996, 0.3336, 0.0538], ["C", 0.1667, 0.5, 0.0673], ["C", 0.3333, 0.8333, 0.0673], ["C", 0.1667, 1.0, 0.0673], ["C", 0.3333, 0.3333, 0.0673], ["C", 0.5, 0.6667, 0.0673], ["C", 0.5, 0.1667, 0.0673], ["C", 0.6667, 0.5, 0.0673], ["C", 0.8333, 0.8333, 0.0673], ["C", 0.6667, 1.0, 0.0673], ["C", 0.8333, 0.3333, 0.0673], ["C", 0.0, 0.6667, 0.0673], ["C", 0.0, 0.1667, 0.0673], ["Si", 0.1667, 0.5, 0.1078], ["Si", 0.3333, 0.8333, 0.1078], ["Si", 0.1667, 1.0, 0.1078], ["Si", 0.3333, 0.3333, 0.1078], ["Si", 0.5, 0.6667, 0.1078], ["Si", 0.5, 0.1667, 0.1078], ["Si", 0.6667, 0.5, 0.1078], ["Si", 0.8333, 0.8333, 0.1078], ["Si", 0.6667, 1.0, 0.1078], ["Si", 0.8333, 0.3333, 0.1078], ["Si", 0.0, 0.6667, 0.1078], ["Si", 0.0, 0.1667, 0.1078], ["C", 0.1667, 0.6667, 0.1213], ["C", 0.3333, 0.0, 0.1213], ["C", 0.1667, 0.1667, 0.1213], ["C", 0.3333, 0.5, 0.1213], ["C", 0.5, 0.8333, 0.1213], ["C", 0.5, 0.3333, 0.1213], ["C", 0.6667, 0.6667, 0.1213], ["C", 0.8333, 0.0, 0.1213], ["C", 0.6667, 0.1667, 0.1213], ["C", 0.8333, 0.5, 0.1213], ["C", 0.0, 0.8333, 0.1213], ["C", 0.0, 0.3333, 0.1213], ["Si", 0.1667, 0.6667, 0.1617], ["Si", 0.3333, 0.0, 0.1617], ["Si", 0.1667, 0.1667, 0.1617], ["Si", 0.3333, 0.5, 0.1617], ["Si", 0.5, 0.8333, 0.1617], ["Si", 0.5, 0.3333, 0.1617], ["Si", 0.6667, 0.6667, 0.1617], ["Si", 0.8333, 0.0, 0.1617], ["Si", 0.6667, 0.1667, 0.1617], ["Si", 0.8333, 0.5, 0.1617], ["Si", 0.0, 0.8333, 0.1617], ["Si", 0.0, 0.3333, 0.1617], ["C", 1.0, 0.5, 0.1751], ["C", 0.1667, 0.8333, 0.1751], ["C", 0.0, 0.0, 0.1751], ["C", 0.1667, 0.3333, 0.1751], ["C", 0.3333, 0.6667, 0.1751], ["C", 0.3333, 0.1667, 0.1751], ["C", 0.5, 0.5, 0.1751], ["C", 0.6667, 0.8333, 0.1751], ["C", 0.5, 1.0, 0.1751], ["C", 0.6667, 0.3333, 0.1751], ["C", 0.8333, 0.6667, 0.1751], ["C", 0.8333, 0.1667, 0.1751], ["Si", 1.0, 0.5, 0.2156], ["Si", 0.1667, 0.8333, 0.2156], ["Si", 0.0, 0.0, 0.2156], ["Si", 0.1667, 0.3333, 0.2156], ["Si", 0.3333, 0.6667, 0.2156], ["Si", 0.3333, 0.1667, 0.2156], ["Si", 0.5, 0.5, 0.2156], ["Si", 0.6667, 0.8333, 0.2156], ["Si", 0.5, 1.0, 0.2156], ["Si", 0.6667, 0.3333, 0.2156], ["Si", 0.8333, 0.6667, 0.2156], ["Si", 0.8333, 0.1667, 0.2156], ["C", 0.1667, 0.6667, 0.2291], ["C", 0.3333, 0.0, 0.2291], ["C", 0.1667, 0.1667, 0.2291], ["C", 0.3333, 0.5, 0.2291], ["C", 0.5, 0.8333, 0.2291], ["C", 0.5, 0.3333, 0.2291], ["C", 0.6667, 0.6667, 0.2291], ["C", 0.8333, 0.0, 0.2291], ["C", 0.6667, 0.1667, 0.2291], ["C", 0.8333, 0.5, 0.2291], ["C", 0.0, 0.8333, 0.2291], ["C", 0.0, 0.3333, 0.2291], ["H", 0.1667, 0.6667, 0.2521], ["H", 0.3333, 0.0, 0.2521], ["H", 0.1667, 0.1667, 0.2521], ["H", 0.3333, 0.5, 0.2521], ["H", 0.5, 0.8333, 0.2521], ["H", 0.5, 0.3333, 0.2521], ["H", 0.6667, 0.6667, 0.2521], ["H", 0.8333, 0.0, 0.2521], ["H", 0.6667, 0.1667, 0.2521], ["H", 0.8333, 0.5, 0.2521], ["H", 0.0, 0.8333, 0.2521], ["H", 0.0, 0.3333, 0.2521], ["In", 0.1592, 0.5243, 0.6503], ["N", 0.2195, 0.7407, 0.8358], ["In", 0.1686, 0.4995, 0.9366], ["O", 0.1134, 0.0103, 0.8329], ["In", 0.6895, 0.5862, 0.7121], ["N", 0.4491, 0.0444, 0.7397], ["O", 0.5342, 0.9076, 0.672], ["In", 0.3198, 0.3891, 0.701], ["O", 0.4907, 0.9957, 0.9663], ["O", 0.4891, 0.5278, 0.7367], ["O", 0.8336, 0.1611, 0.6227], ["O", 0.9104, 0.5472, 0.8444], ["Ti", 0.3449, 0.8531, 0.945], ["In", 0.0126, 0.7323, 0.9303], ["Ti", 0.1195, 0.5765, 0.7512], ["In", 0.9915, 0.7733, 0.8388], ["In", 0.753, 0.4224, 0.8726], ["O", 0.7585, 0.2467, 0.7829], ["In", 0.3894, 0.411, 0.8831], ["O", 0.7189, 0.8771, 0.9142], ["O", 0.3293, 0.5369, 0.6745], ["O", 0.3172, 0.1867, 0.9044], ["Ti", 0.6975, 0.3821, 0.7771], ["N", 0.0136, 0.9952, 0.6256], ["O", 0.6885, 0.8567, 0.9667], ["Ti", 0.0866, 0.0553, 0.797], ["O", 0.1891, 0.8659, 0.6233], ["Ti", 0.487, 0.1699, 0.829], ["O", 0.3426, 0.1842, 0.9649], ["N", 0.8654, 0.6517, 0.6813], ["O", 0.8314, 0.6573, 0.9631], ["O", 0.2256, 0.2582, 0.7946], ["In", 0.6035, 0.571, 0.8268], ["O", 0.8101, 0.7591, 0.7431], ["In", 0.4952, 0.1987, 0.7067], ["O", 0.4981, 0.516, 0.6213], ["N", 0.367, 0.0732, 0.8594], ["N", 0.7964, 0.1498, 0.9657], ["In", 0.806, 0.1502, 0.8187], ["O", 0.6762, 0.3364, 0.9665], ["In", 0.4186, 0.8122, 0.8147], ["N", 0.4132, 0.9077, 0.908], ["O", 0.8249, 0.6139, 0.9058], ["In", 0.9461, 0.7084, 0.7662], ["O", 0.0048, 0.3241, 0.6778], ["O", 0.9478, 0.2603, 0.8515], ["N", 0.0725, 0.8605, 0.8839], ["O", 0.6613, 0.2038, 0.8409], ["O", 0.1822, 0.0064, 0.7708], ["O", 0.9174, 0.066, 0.7911], ["Ti", 0.2084, 0.0488, 0.6457], ["In", 0.7478, 0.8385, 0.7806], ["O", 0.5151, 0.5158, 0.965], ["In", 0.5403, 0.7041, 0.938], ["O", 0.9789, 0.47, 0.9627], ["O", 0.6608, 0.395, 0.7401], ["N", 0.6537, 0.3336, 0.625], ["In", 0.3819, 0.3202, 0.7631], ["In", 0.4855, 0.1251, 0.9005], ["N", 0.7069, 0.2684, 0.6843], ["O", 0.8244, 0.6622, 0.6212], ["N", 0.9903, 0.4953, 0.6245], ["N", 0.1967, 0.3682, 0.9075], ["In", 0.0102, 0.1726, 0.649], ["In", 0.6542, 0.4795, 0.9365], ["Ti", 0.8696, 0.296, 0.7049], ["O", 0.9994, 0.0547, 0.8936], ["O", 0.5969, 0.842, 0.7431], ["In", 0.0775, 0.767, 0.6985], ["O", 0.0035, 0.5411, 0.7829], ["In", 0.503, 0.6907, 0.6495], ["N", 0.5268, 0.6554, 0.7926], ["In", 0.6299, 0.0522, 0.7596], ["In", 0.8333, 0.4996, 0.6493], ["O", 0.6528, 0.7265, 0.6819], ["In", 0.4794, 0.3441, 0.6445], ["In", 0.1087, 0.0418, 0.7063], ["O", 0.2487, 0.5094, 0.7482], ["O", 0.164, 0.344, 0.6218], ["Ti", 0.3067, 0.9302, 0.7644], ["N", 0.2967, 0.2154, 0.7252], ["N", 0.4884, 0.998, 0.6215], ["O", 0.1717, 0.348, 0.9667], ["O", 0.779, 0.7429, 0.8481], ["N", 0.1355, 0.7604, 0.7418], ["N", 0.8957, 0.2218, 0.916], ["N", 0.3384, 0.6962, 0.6248], ["In", 0.0695, 0.5215, 0.825], ["O", 0.3344, 0.7572, 0.7718], ["O", 0.3462, 0.0311, 0.6699], ["Ti", 0.4451, 0.6573, 0.7579], ["O", 0.4171, 0.0129, 0.8013], ["O", 0.2055, 0.7219, 0.6732], ["O", 0.9739, 0.4641, 0.7257], ["O", 0.414, 0.5462, 0.8475], ["O", 0.3332, 0.1745, 0.6181], ["O", 0.9365, 0.834, 0.7981], ["Ti", 0.3616, 0.8705, 0.65], ["In", 0.8472, 0.8152, 0.653], ["N", 0.175, 0.8432, 0.9609], ["N", 0.9943, 0.0315, 0.9599], ["Ti", 0.1911, 0.0685, 0.8716], ["O", 0.514, 0.3006, 0.7941], ["O", 0.2007, 0.2487, 0.8588], ["N", 0.209, 0.1914, 0.6682], ["O", 0.7564, 0.5557, 0.793], ["O", 0.5239, 0.4002, 0.6864], ["O", 0.5553, 0.3865, 0.8526], ["Ti", 0.843, 0.0376, 0.9394], ["In", 0.6911, 0.9218, 0.7017], ["O", 0.5527, 0.5649, 0.9088], ["In", 0.226, 0.3951, 0.8258], ["In", 0.8331, 0.8097, 0.8897], ["In", 0.6553, 0.1461, 0.6465], ["O", 0.6828, 0.8309, 0.6227], ["O", 0.7888, 0.1213, 0.7256], ["Ti", 0.8166, 0.2966, 0.9416], ["Ti", 0.0252, 0.234, 0.8859], ["In", 0.1924, 0.1976, 0.9389], ["N", 0.3491, 0.68, 0.9603], ["In", 0.245, 0.8003, 0.8786], ["N", 0.6775, 0.3133, 0.9115], ["O", 0.139, 0.6477, 0.9129], ["O", 0.6392, 0.9508, 0.8012], ["O", 0.8991, 0.0025, 0.6822]]}, "structure_after_r2scan": {"lattice_angstrom": [[9.228, 5.328, 0.0], [-9.228, 5.328, 0.0], [0.0, 0.0, 46.705]], "sites_fractional": [["Si", 0.9986, 0.4987, 0.5879], ["Si", 0.1686, 0.8357, 0.5878], ["Si", 0.0, 0.9949, 0.5879], ["Si", 0.1666, 0.3353, 0.5865], ["Si", 0.3349, 0.6734, 0.5874], ["Si", 0.3325, 0.167, 0.5835], ["Si", 0.4996, 0.5053, 0.5855], ["Si", 0.6705, 0.8345, 0.5874], ["Si", 0.499, 0.0001, 0.586], ["Si", 0.6663, 0.3333, 0.5872], ["Si", 0.8316, 0.6645, 0.5858], ["Si", 0.8346, 0.1663, 0.5867], ["C", 0.1663, 0.6684, 0.5741], ["C", 0.3326, 0.0003, 0.5723], ["C", 0.1643, 0.1659, 0.5733], ["C", 0.3325, 0.5033, 0.5735], ["C", 0.5037, 0.835, 0.5733], ["C", 0.5004, 0.3362, 0.5733], ["C", 0.6672, 0.6682, 0.5726], ["C", 0.8359, 0.0001, 0.5739], ["C", 0.6679, 0.1676, 0.5736], ["C", 0.8323, 0.4986, 0.5733], ["C", 0.0005, 0.8314, 0.5737], ["C", 0.9997, 0.333, 0.5732], ["Si", 0.1664, 0.667, 0.5334], ["Si", 0.3327, 0.9992, 0.5324], ["Si", 0.1651, 0.166, 0.5328], ["Si", 0.3329, 0.5009, 0.533], ["Si", 0.5008, 0.8333, 0.533], ["Si", 0.5006, 0.3342, 0.5326], ["Si", 0.6665, 0.6671, 0.5326], ["Si", 0.8339, 0.9998, 0.5332], ["Si", 0.6673, 0.167, 0.533], ["Si", 0.8333, 0.4994, 0.533], ["Si", 0.0004, 0.833, 0.5331], ["Si", 0.9998, 0.3332, 0.533], ["C", 0.1667, 0.5, 0.5195], ["C", 0.3333, 0.8333, 0.5195], ["C", 0.1667, 1.0, 0.5195], ["C", 0.3333, 0.3333, 0.5195], ["C", 0.5, 0.6667, 0.5195], ["C", 0.5, 0.1667, 0.5195], ["C", 0.6667, 0.5, 0.5195], ["C", 0.8333, 0.8333, 0.5195], ["C", 0.6667, 1.0, 0.5195], ["C", 0.8333, 0.3333, 0.5195], ["C", 0.0, 0.6667, 0.5195], ["C", 0.0, 0.1667, 0.5195], ["Si", 0.1667, 0.5, 0.4789], ["Si", 0.3333, 0.8333, 0.4789], ["Si", 0.1667, 1.0, 0.4789], ["Si", 0.3333, 0.3333, 0.4789], ["Si", 0.5, 0.6667, 0.4789], ["Si", 0.5, 0.1667, 0.4789], ["Si", 0.6667, 0.5, 0.4789], ["Si", 0.8333, 0.8333, 0.4789], ["Si", 0.6667, 1.0, 0.4789], ["Si", 0.8333, 0.3333, 0.4789], ["Si", 0.0, 0.6667, 0.4789], ["Si", 0.0, 0.1667, 0.4789], ["C", 0.1667, 0.6667, 0.4654], ["C", 0.3333, 0.0, 0.4654], ["C", 0.1667, 0.1667, 0.4654], ["C", 0.3333, 0.5, 0.4654], ["C", 0.5, 0.8333, 0.4654], ["C", 0.5, 0.3333, 0.4654], ["C", 0.6667, 0.6667, 0.4654], ["C", 0.8333, 0.0, 0.4654], ["C", 0.6667, 0.1667, 0.4654], ["C", 0.8333, 0.5, 0.4654], ["C", 0.0, 0.8333, 0.4654], ["C", 0.0, 0.3333, 0.4654], ["Si", 0.1667, 0.6667, 0.425], ["Si", 0.3333, 0.0, 0.425], ["Si", 0.1667, 0.1667, 0.425], ["Si", 0.3333, 0.5, 0.425], ["Si", 0.5, 0.8333, 0.425], ["Si", 0.5, 0.3333, 0.425], ["Si", 0.6667, 0.6667, 0.425], ["Si", 0.8333, 0.0, 0.425], ["Si", 0.6667, 0.1667, 0.425], ["Si", 0.8333, 0.5, 0.425], ["Si", 0.0, 0.8333, 0.425], ["Si", 0.0, 0.3333, 0.425], ["C", 1.0, 0.5, 0.4117], ["C", 0.1667, 0.8333, 0.4117], ["C", 0.0, 0.0, 0.4117], ["C", 0.1667, 0.3333, 0.4117], ["C", 0.3333, 0.6667, 0.4117], ["C", 0.3333, 0.1667, 0.4117], ["C", 0.5, 0.5, 0.4117], ["C", 0.6667, 0.8333, 0.4117], ["C", 0.5, 1.0, 0.4117], ["C", 0.6667, 0.3333, 0.4117], ["C", 0.8333, 0.6667, 0.4117], ["C", 0.8333, 0.1667, 0.4117], ["Si", 1.0, 0.5, 0.3711], ["Si", 0.1667, 0.8333, 0.3711], ["Si", 0.0, 0.0, 0.3711], ["Si", 0.1667, 0.3333, 0.3711], ["Si", 0.3333, 0.6667, 0.3711], ["Si", 0.3333, 0.1667, 0.3711], ["Si", 0.5, 0.5, 0.3711], ["Si", 0.6667, 0.8333, 0.3711], ["Si", 0.5, 1.0, 0.3711], ["Si", 0.6667, 0.3333, 0.3711], ["Si", 0.8333, 0.6667, 0.3711], ["Si", 0.8333, 0.1667, 0.3711], ["C", 0.1667, 0.6667, 0.3576], ["C", 0.3333, 0.0, 0.3576], ["C", 0.1667, 0.1667, 0.3576], ["C", 0.3333, 0.5, 0.3576], ["C", 0.5, 0.8333, 0.3576], ["C", 0.5, 0.3333, 0.3576], ["C", 0.6667, 0.6667, 0.3576], ["C", 0.8333, 0.0, 0.3576], ["C", 0.6667, 0.1667, 0.3576], ["C", 0.8333, 0.5, 0.3576], ["C", 0.0, 0.8333, 0.3576], ["C", 0.0, 0.3333, 0.3576], ["H", 0.1667, 0.6667, 0.3347], ["H", 0.3333, 0.0, 0.3347], ["H", 0.1667, 0.1667, 0.3347], ["H", 0.3333, 0.5, 0.3347], ["H", 0.5, 0.8333, 0.3347], ["H", 0.5, 0.3333, 0.3347], ["H", 0.6667, 0.6667, 0.3347], ["H", 0.8333, 0.0, 0.3347], ["H", 0.6667, 0.1667, 0.3347], ["H", 0.8333, 0.5, 0.3347], ["H", 0.0, 0.8333, 0.3347], ["H", 0.0, 0.3333, 0.3347], ["Si", 0.9946, 0.4933, 0.9996], ["Si", 0.1642, 0.8335, 0.9983], ["Si", 0.9975, 0.0028, 0.9978], ["Si", 0.1658, 0.3328, 0.0011], ["Si", 0.3358, 0.6666, 0.9988], ["Si", 0.3351, 0.1688, 0.9993], ["Si", 0.5007, 0.5009, 0.0007], ["Si", 0.6704, 0.8378, 0.0014], ["Si", 0.4992, 0.0013, 0.0013], ["Si", 0.6667, 0.3319, 0.0018], ["Si", 0.8296, 0.6639, 0.9996], ["Si", 0.8275, 0.162, 0.0016], ["C", 0.1648, 0.6638, 0.0115], ["C", 0.3307, 0.9993, 0.0132], ["C", 0.1662, 0.1657, 0.013], ["C", 0.3335, 0.5008, 0.0134], ["C", 0.4996, 0.8332, 0.0135], ["C", 0.5008, 0.3343, 0.0137], ["C", 0.6666, 0.6678, 0.0138], ["C", 0.8348, 0.0009, 0.0146], ["C", 0.664, 0.1656, 0.0149], ["C", 0.8337, 0.5, 0.0138], ["C", 0.9976, 0.8337, 0.0117], ["C", 0.9972, 0.331, 0.0137], ["Si", 0.1663, 0.6659, 0.0531], ["Si", 0.3323, 0.9998, 0.0536], ["Si", 0.1662, 0.1657, 0.0535], ["Si", 0.3336, 0.5006, 0.0538], ["Si", 0.4995, 0.8328, 0.0539], ["Si", 0.5, 0.3334, 0.0539], ["Si", 0.667, 0.6669, 0.054], ["Si", 0.8342, 0.0002, 0.0543], ["Si", 0.666, 0.1662, 0.0546], ["Si", 0.8339, 0.5003, 0.054], ["Si", 0.9997, 0.8339, 0.053], ["Si", 0.9993, 0.333, 0.054], ["C", 0.1667, 0.5, 0.0673], ["C", 0.3333, 0.8333, 0.0673], ["C", 0.1667, 1.0, 0.0673], ["C", 0.3333, 0.3333, 0.0673], ["C", 0.5, 0.6667, 0.0673], ["C", 0.5, 0.1667, 0.0673], ["C", 0.6667, 0.5, 0.0673], ["C", 0.8333, 0.8333, 0.0673], ["C", 0.6667, 1.0, 0.0673], ["C", 0.8333, 0.3333, 0.0673], ["C", 0.0, 0.6667, 0.0673], ["C", 0.0, 0.1667, 0.0673], ["Si", 0.1667, 0.5, 0.1078], ["Si", 0.3333, 0.8333, 0.1078], ["Si", 0.1667, 1.0, 0.1078], ["Si", 0.3333, 0.3333, 0.1078], ["Si", 0.5, 0.6667, 0.1078], ["Si", 0.5, 0.1667, 0.1078], ["Si", 0.6667, 0.5, 0.1078], ["Si", 0.8333, 0.8333, 0.1078], ["Si", 0.6667, 1.0, 0.1078], ["Si", 0.8333, 0.3333, 0.1078], ["Si", 0.0, 0.6667, 0.1078], ["Si", 0.0, 0.1667, 0.1078], ["C", 0.1667, 0.6667, 0.1213], ["C", 0.3333, 0.0, 0.1213], ["C", 0.1667, 0.1667, 0.1213], ["C", 0.3333, 0.5, 0.1213], ["C", 0.5, 0.8333, 0.1213], ["C", 0.5, 0.3333, 0.1213], ["C", 0.6667, 0.6667, 0.1213], ["C", 0.8333, 0.0, 0.1213], ["C", 0.6667, 0.1667, 0.1213], ["C", 0.8333, 0.5, 0.1213], ["C", 0.0, 0.8333, 0.1213], ["C", 0.0, 0.3333, 0.1213], ["Si", 0.1667, 0.6667, 0.1617], ["Si", 0.3333, 0.0, 0.1617], ["Si", 0.1667, 0.1667, 0.1617], ["Si", 0.3333, 0.5, 0.1617], ["Si", 0.5, 0.8333, 0.1617], ["Si", 0.5, 0.3333, 0.1617], ["Si", 0.6667, 0.6667, 0.1617], ["Si", 0.8333, 0.0, 0.1617], ["Si", 0.6667, 0.1667, 0.1617], ["Si", 0.8333, 0.5, 0.1617], ["Si", 0.0, 0.8333, 0.1617], ["Si", 0.0, 0.3333, 0.1617], ["C", 1.0, 0.5, 0.1751], ["C", 0.1667, 0.8333, 0.1751], ["C", 0.0, 0.0, 0.1751], ["C", 0.1667, 0.3333, 0.1751], ["C", 0.3333, 0.6667, 0.1751], ["C", 0.3333, 0.1667, 0.1751], ["C", 0.5, 0.5, 0.1751], ["C", 0.6667, 0.8333, 0.1751], ["C", 0.5, 1.0, 0.1751], ["C", 0.6667, 0.3333, 0.1751], ["C", 0.8333, 0.6667, 0.1751], ["C", 0.8333, 0.1667, 0.1751], ["Si", 1.0, 0.5, 0.2156], ["Si", 0.1667, 0.8333, 0.2156], ["Si", 0.0, 0.0, 0.2156], ["Si", 0.1667, 0.3333, 0.2156], ["Si", 0.3333, 0.6667, 0.2156], ["Si", 0.3333, 0.1667, 0.2156], ["Si", 0.5, 0.5, 0.2156], ["Si", 0.6667, 0.8333, 0.2156], ["Si", 0.5, 1.0, 0.2156], ["Si", 0.6667, 0.3333, 0.2156], ["Si", 0.8333, 0.6667, 0.2156], ["Si", 0.8333, 0.1667, 0.2156], ["C", 0.1667, 0.6667, 0.2291], ["C", 0.3333, 0.0, 0.2291], ["C", 0.1667, 0.1667, 0.2291], ["C", 0.3333, 0.5, 0.2291], ["C", 0.5, 0.8333, 0.2291], ["C", 0.5, 0.3333, 0.2291], ["C", 0.6667, 0.6667, 0.2291], ["C", 0.8333, 0.0, 0.2291], ["C", 0.6667, 0.1667, 0.2291], ["C", 0.8333, 0.5, 0.2291], ["C", 0.0, 0.8333, 0.2291], ["C", 0.0, 0.3333, 0.2291], ["H", 0.1667, 0.6667, 0.2521], ["H", 0.3333, 0.0, 0.2521], ["H", 0.1667, 0.1667, 0.2521], ["H", 0.3333, 0.5, 0.2521], ["H", 0.5, 0.8333, 0.2521], ["H", 0.5, 0.3333, 0.2521], ["H", 0.6667, 0.6667, 0.2521], ["H", 0.8333, 0.0, 0.2521], ["H", 0.6667, 0.1667, 0.2521], ["H", 0.8333, 0.5, 0.2521], ["H", 0.0, 0.8333, 0.2521], ["H", 0.0, 0.3333, 0.2521], ["In", 0.1624, 0.5142, 0.6475], ["N", 0.2212, 0.7165, 0.8373], ["In", 0.1724, 0.4934, 0.9375], ["O", 0.1096, 0.0048, 0.8296], ["In", 0.6765, 0.5695, 0.7102], ["N", 0.428, 0.0236, 0.7389], ["O", 0.5265, 0.8925, 0.6722], ["In", 0.3083, 0.3726, 0.6988], ["O", 0.4948, 0.999, 0.9662], ["O", 0.4837, 0.519, 0.736], ["O", 0.8317, 0.1567, 0.6225], ["O", 0.8789, 0.5392, 0.8441], ["Ti", 0.3463, 0.855, 0.9467], ["In", 0.9925, 0.6759, 0.9378], ["Ti", 0.1145, 0.5542, 0.7541], ["In", 0.9565, 0.7633, 0.8373], ["In", 0.737, 0.4256, 0.8757], ["O", 0.744, 0.2316, 0.7779], ["In", 0.3747, 0.3863, 0.8849], ["O", 0.7098, 0.8616, 0.9142], ["O", 0.3266, 0.5275, 0.6735], ["O", 0.3033, 0.1623, 0.9041], ["Ti", 0.6789, 0.3626, 0.7745], ["N", 0.009, 0.9867, 0.6255], ["O", 0.6864, 0.8551, 0.9666], ["Ti", 0.0721, 0.0405, 0.7947], ["O", 0.1863, 0.8615, 0.6234], ["Ti", 0.4782, 0.1484, 0.827], ["O", 0.3444, 0.1806, 0.9648], ["N", 0.8604, 0.6402, 0.6814], ["O", 0.8176, 0.6448, 0.9646], ["O", 0.2086, 0.2466, 0.7914], ["In", 0.5719, 0.5654, 0.8311], ["O", 0.7959, 0.7592, 0.7403], ["In", 0.4713, 0.1714, 0.7047], ["O", 0.4981, 0.5139, 0.6211], ["N", 0.3638, 0.0622, 0.8581], ["N", 0.8048, 0.1488, 0.9651], ["In", 0.8031, 0.1514, 0.8139], ["O", 0.6789, 0.3299, 0.9668], ["In", 0.4092, 0.7864, 0.8134], ["N", 0.3882, 0.8872, 0.9083], ["O", 0.8168, 0.6025, 0.9085], ["In", 0.934, 0.7124, 0.7628], ["O", 0.9899, 0.2993, 0.679], ["O", 0.9851, 0.2929, 0.8411], ["N", 0.0568, 0.8463, 0.8783], ["O", 0.6572, 0.187, 0.8378], ["O", 0.1563, 0.9806, 0.7679], ["O", 0.9071, 0.0591, 0.7899], ["Ti", 0.2022, 0.0375, 0.6451], ["In", 0.7273, 0.8265, 0.7795], ["O", 0.5079, 0.5106, 0.9656], ["In", 0.5368, 0.6952, 0.9389], ["O", 0.9773, 0.4708, 0.9628], ["O", 0.6261, 0.3714, 0.7384], ["N", 0.6575, 0.3273, 0.6247], ["In", 0.3803, 0.3188, 0.7623], ["In", 0.4758, 0.1066, 0.9], ["N", 0.6916, 0.2442, 0.6861], ["O", 0.8224, 0.6561, 0.6207], ["N", 0.9909, 0.4877, 0.6239], ["N", 0.187, 0.3509, 0.9089], ["In", 0.0058, 0.1653, 0.6468], ["In", 0.6329, 0.4578, 0.9382], ["Ti", 0.8561, 0.2771, 0.7055], ["O", 0.9896, 0.0429, 0.8993], ["O", 0.5751, 0.8213, 0.742], ["In", 0.0508, 0.6757, 0.7004], ["O", 0.0289, 0.4858, 0.7869], ["In", 0.4996, 0.6855, 0.648], ["N", 0.5101, 0.6383, 0.7932], ["In", 0.6112, 0.0331, 0.757], ["In", 0.8365, 0.4986, 0.6469], ["O", 0.6471, 0.7101, 0.6801], ["In", 0.4895, 0.345, 0.6427], ["In", 0.0788, 0.0607, 0.7088], ["O", 0.2415, 0.4921, 0.7448], ["O", 0.1659, 0.3375, 0.6216], ["Ti", 0.2897, 0.911, 0.764], ["N", 0.2787, 0.2026, 0.7261], ["N", 0.4854, 0.9926, 0.622], ["O", 0.165, 0.3367, 0.9665], ["O", 0.7522, 0.734, 0.8506], ["N", 0.1162, 0.7372, 0.7428], ["N", 0.8741, 0.2089, 0.9127], ["N", 0.3361, 0.6929, 0.624], ["In", 0.0454, 0.5134, 0.8307], ["O", 0.3166, 0.7342, 0.7704], ["O", 0.3291, 0.0138, 0.671], ["Ti", 0.4306, 0.6388, 0.7567], ["O", 0.3982, 0.9906, 0.8002], ["O", 0.2025, 0.7038, 0.6726], ["O", 0.9641, 0.4563, 0.7255], ["O", 0.37, 0.5159, 0.8486], ["O", 0.3296, 0.1713, 0.6194], ["O", 0.9101, 0.8206, 0.7971], ["Ti", 0.3575, 0.8618, 0.6488], ["In", 0.8422, 0.8066, 0.6515], ["N", 0.1697, 0.8307, 0.9612], ["N", 0.9865, 0.018, 0.9606], ["Ti", 0.1872, 0.0494, 0.8703], ["O", 0.5035, 0.292, 0.7947], ["O", 0.1785, 0.2189, 0.8607], ["N", 0.1873, 0.169, 0.6698], ["O", 0.7826, 0.5403, 0.7873], ["O", 0.5081, 0.3798, 0.6856], ["O", 0.5411, 0.3814, 0.8539], ["Ti", 0.839, 0.0227, 0.9393], ["In", 0.6779, 0.899, 0.7015], ["O", 0.5372, 0.5465, 0.9094], ["In", 0.2023, 0.35, 0.8269], ["In", 0.8367, 0.7995, 0.8928], ["In", 0.656, 0.1419, 0.646], ["O", 0.6825, 0.8293, 0.6227], ["O", 0.782, 0.0996, 0.7256], ["Ti", 0.8109, 0.2873, 0.9417], ["Ti", 0.0198, 0.222, 0.8887], ["In", 0.1833, 0.1771, 0.9401], ["N", 0.3456, 0.6765, 0.9603], ["In", 0.2158, 0.7695, 0.8803], ["N", 0.6588, 0.2974, 0.912], ["O", 0.0961, 0.5983, 0.9099], ["O", 0.6269, 0.9411, 0.7987], ["O", 0.8921, 0.9763, 0.6849]]}, "definitions": "The barrier for holes is the channel's valence edge less the insulator's, and that for electrons is the insulator's conduction edge less the channel's. By our own rule, the glass's valence edge passes over one filled level for every 20 anions, which in oxides usually puts it 0.2 to 0.7 eV under the highest, and with nitrogen can put it further. Its conduction edge passes over up to as many empty levels that are spread over fewer than ten atoms.", "notes_on_the_results": {"known_limit": "Against 12 measured cases on GaN and SiC, ten of this method's conduction edges were within about 0.8 eV, as often high as low. MgO's was about 3 eV too low, and that of an oxide of Al and Ti 1.5 eV too high. So a change in the barrier for electrons between insulators was no better than predicting none. "}, "run_times": ["r²SCAN and HSE06 on the channel's crystal (8 atoms): 8 s on 16 vCPUs (Intel Xeon).", "melt, quench and vibrations of the glass with PET-MAD, 6 runs (112 atoms): 2,014 to 2,406 s each on 4 vCPUs (AMD EPYC).", "r²SCAN relaxation of the glass in the DFT code, 6 runs (112 atoms): 240 to 973 s each on 16 vCPUs (AMD EPYC, Intel Xeon).", "levels of the glass in the DFT code, once with HSE06 and twice with dielectric-dependent PBE0, 6 runs (112 atoms): 362 to 804 s each on 16 vCPUs (AMD EPYC, Intel Xeon).", "melt and quench of the insulator on the channel with PET-MAD, 10 runs (293 atoms): 785 to 4,073 s each on 16 vCPUs (AMD EPYC, Intel Xeon).", "r²SCAN relaxation of the stack in the DFT code, 10 runs (389 atoms): 314 to 1,133 s each on 16 vCPUs (AMD EPYC, Intel Xeon)."]}